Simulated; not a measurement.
{"formula": "Pt7CuGe2", "space_group": "I4/mmm", "property": "plasma frequency and Fermi velocity", "method": {"name": "r²SCAN", "program": "The DFT code and BoltzTraP2 26.3.1", "known_error": "In our tests on 28 metals, its plasma frequencies missed the measured ones by 13% in the median and were mostly too high, most of all in the magnets Fe and FeSn, at 1.7 and 2.6 times the measured."}, "notes": ["BoltzTraP2 interpolated the bands from 5928 irreducible k-points. The sums over the Fermi surface are at 300 K, without spin–orbit coupling. The plasma frequency is Drude's, unscreened. All electrons are taken to have one mean free path λ, which isn't calculated. Correlations that make electrons heavier are left out."], "values": {"plasma_frequency_eV": 4.55, "rms_fermi_velocity_1e5_m_per_s": 4.68, "resistivity_times_mean_free_path_1e-16_ohm_m2": 12.5, "lowest_plasma_frequency_eV": 4.44, "highest_plasma_frequency_eV": 4.61, "resistivity_times_mean_free_path_along_best_axis_1e-16_ohm_m2": 12.3, "resistivity_times_mean_free_path_along_worst_axis_1e-16_ohm_m2": 12.9}, "structure": {"cell": {"a": 3.941, "c": 20.308}, "sites": [["Pt", "2a", 0, 0, 0], ["Pt", "4d", 0, 0.5, 0.25], ["Pt", "8g", 0, 0.5, 0.0954], ["Cu", "2b", 0, 0, 0.5], ["Ge", "4e", 0, 0, 0.1724]], "relaxed_in": "r²SCAN", "starting_structure": "a calculated one from the Alexandria database"}, "ground_state": {"method": "r²SCAN", "program": "dft", "energy_above_hull_meV_per_atom": 27, "magnetic_order": "none"}, "notes_on_the_results": {"notes": ["The plasma frequency is 4.61 eV in the ab plane and 4.44 along c, with a root mean square of 4.55. On their own k-mesh, these sums have 0.57 states per eV and atom at the Fermi level.", "The resistivity times λ is 12.3 × 10⁻¹⁶ Ω m² in the ab plane and 12.9 along c, with a harmonic mean of 12.5."]}, "run_times": {"this_property": ["r²SCAN single point with band energies (10 atoms, 288 k-points, bands at 65 k-points): 23 s on 4 vCPUs (AMD EPYC).", "r²SCAN single point with band energies, 16 runs (10 atoms, 288 k-points): from 11 s (bands at 157 k-points) to 37 s (bands at 918 k-points) on 16 vCPUs (AMD EPYC), summing to 6.7 min.", "BoltzTraP2, band interpolation and Boltzmann transport, 5 runs (10 atoms, 7 bands): from 7 s (65 irreducible k-points) to 32 s (2,044 irreducible k-points) on 4 vCPUs (AMD EPYC), summing to 68 s.", "BoltzTraP2, band interpolation and Boltzmann transport (10 atoms, 7 bands, 5,928 irreducible k-points): 2.6 min on 32 vCPUs (AMD EPYC).", "Together these used 3.3 vCPU-hours."]}}